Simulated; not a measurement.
{"formula": "Sr3Ag2Al7", "space_group": "R-3m", "property": "relaxed structure and formation energy", "method": {"name": "r²SCAN", "program": "dft", "known_error": "On alloys and other crystals with few anions or none in our tests, it missed measured formation enthalpies by 0.05 eV per atom and volumes by 1.5% on average. Its competing phases and elements may have used any of our builds. Put on one zero, their energies agreed within 0.13 meV per atom in nine of ten, but about one magnetic run in fifty ended in another state."}, "notes": ["A learned potential took the relaxation's first steps, and DFT finished it. No distortion of lower symmetry was looked for, except any that an order of spins or orbitals brings, so the crystal may be unstable against one.", "The hull is built from a list of measured and predicted phases of these elements, in the same method. Most of those were relaxed by a learned potential and then loosely by DFT, which in a few left the potential's cell as it was.", "In our tests the cohesive energies of 22 transition metals missed by 0.4 eV per atom on average, and a compound carries its elements' errors in proportion.", "The states at the Fermi level are averaged over about 0.1 eV.", "A label such as Sr1 counts that element's sites, in the structure's order.", "The formation energy is relative to fcc Sr (ferromagnetic in r²SCAN, unlike the real metal; the moments lower that metal by about 8 meV per Sr atom), fcc Ag and fcc Al.", "Our list of phases has no other structure of this formula, so none was compared."], "structure": {"cell": {"a": 5.764, "c": 27.346}, "sites": [["Sr", "3a", 0, 0, 0], ["Sr", "6c", 0, 0, 0.1433], ["Ag", "6c", 0, 0, 0.3359], ["Al", "3b", 0, 0, 0.5], ["Al", "18h", 0.164, 0.836, 0.2533]], "relaxed_in": "r²SCAN", "before_relaxation": {"source": "a calculated one from the Alexandria database", "space_group": "R-3m", "cell": {"a": 5.799, "c": 27.486}, "sites": [["Sr", "3a", 0, 0, 0], ["Sr", "6c", 0, 0, 0.1425], ["Ag", "6c", 0, 0, 0.3359], ["Al", "3b", 0, 0, 0.5], ["Al", "18h", 0.1636, 0.8364, 0.2526]]}}, "values": {"formation_energy_eV_per_atom": -0.292, "energy_above_hull_meV_per_atom": 9, "cohesive_energy_eV_per_atom": 3.31, "band_gap_eV": 0.0, "states_at_fermi_level_per_eV_per_atom": 0.4, "unenhanced_sommerfeld_coefficient_mJ_per_K2_per_mol_of_atoms": 0.95, "density_g_per_cm3": 4.23, "volume_Å3_per_atom": 21.86, "magnetic_order": "none", "dimensions_of_bonding": 3, "is_polar": false, "nearest_neighbours_Å": {"Ag–Al": 2.71, "Al–Al": 2.84, "Sr–Ag": 3.33, "Sr–Al": 3.36}, "neighbours": {"Sr1": "6 Ag at 3.33 Å, 12 Al at 3.62 Å and 2 Sr at 3.92 Å", "Sr2": "12 Al (6 at 3.36, 3 at 3.39 and 3 at 3.43 Å) and 4 Sr (3 at 3.57 and 1 at 3.92 Å)", "Ag": "6 Al (3 at 2.71 and 3 at 2.79 Å), 3 Sr at 3.33 Å and 3 Ag at 3.33 Å", "Al1": "6 Al at 2.91 Å and 6 Sr at 3.39 Å [icosahedron]", "Al2": "2 Ag at 2.71 and 2.79 Å, 5 Al (2 at 2.84, 1 at 2.91 and 2 at 2.93 Å) and 5 Sr (2 at 3.36, 1 at 3.43 and 2 at 3.62 Å) [icosahedron]"}, "lowest_mixture_of_other_formulas": [{"formula": "SrAl2", "space_group": "Imma", "share_of_atoms": 0.5, "formation_energy_eV_per_atom": -0.3, "structure_is_from": "the Materials Project"}, {"formula": "SrAg2Al3", "space_group": "P6/mmm", "share_of_atoms": 0.5, "formation_energy_eV_per_atom": -0.302, "structure_is_from": "Alexandria"}], "energy_above_that_mixture_meV_per_atom": 9}, "notes_on_the_results": {"notes": ["The relaxed crystal is itself among the listed phases, one built by analogy with a form of Ca₃Ag₂Al₇.", "No moments survive from a start with parallel spins."]}, "run_times": {"relaxation_and_ground_state": ["The learned potential PET-MAD, first guess at the structure, which DFT may not use (12 atoms): 13 s on 4 vCPUs (Intel Xeon).", "r²SCAN single point, 4 runs (12 atoms): from 10 s (32 k-points, spin-polarised) to 16 s (196 k-points, spin-polarised, light settings) on 4 vCPUs (AMD EPYC), summing to 52 s.", "r²SCAN relaxation (12 atoms, 196 k-points, 5 steps): 10 s on 16 vCPUs (AMD EPYC).", "r²SCAN single point with band energies (12 atoms, 196 k-points, bands at 98 k-points): 8 s on 16 vCPUs (AMD EPYC).", "Together these used 9.1 vCPU-minutes."]}}